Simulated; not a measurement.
{"formula": "BaSrNbWO6", "space_group": "F-43m", "property": "orbital make-up of the electronic states", "method": {"name": "r²SCAN+U (U = 3 eV on W), with Löwdin's projections of the states", "program": "our DFT code", "known_error": "In our tests on eleven compounds of Cr to Ni, VASP's U, which acts on other orbitals than our DFT code's, gave the d states 1 to 9 points more of the valence edge, in one made the lowest empty state another band's, and moved the d states' centre up by up to 0.4 eV and the anion's p down by up to 0.6 in the five where those were compared, while another choice of orbitals often changes a share by 10 to 60% of itself."}, "notes": ["Our DFT code projects the states on free atoms' orbitals, made orthogonal by Löwdin's method, and our own script averages over energy, so counts and shares are approximate.", "A shell's centre is the mean energy of the middle 80% of its filled states, over all its element's atoms, and its marks are the means around their 10% and 90% points. Its count includes its share of the bonds, so a formally empty shell has one too.", "What a shell has below the lowest energy that is counted, as in the 2s bands of N, O and F, is left out, so its count can be short.", "Energies are from the valence-band top, and states are counted down to −12 eV, or −17 for Ba 5p. A shell may have gaps between its marks, so its centre is a mean and needn't be a level. Weight in a distant band can pull a mark far out, and the centre too.", "The U lowers the filled states of the shell that it acts on and raises the empty ones, so these figures depend on its size.", "The shares of the highest filled and the lowest empty state are means over any states that are degenerate with them. Those within 0.3 eV can differ, since a flatter band nearby can outweigh that state.", "The rest of the states lies in shells that aren't named, such as most elements' outer s, or in no orbital, as between the atoms. Most metals' empty p shells aren't projected on, so their neighbours' counts and shares take in part of that weight.", "The empty d shells of Ba and Sr are projected on for the shares, and not for the counts.", "The d shells of Ba and Sr are wide enough to take in part of the neighbours' states, so their weight in the filled states can be too high.", "These states are calculated without spin–orbit coupling, which would split Ba 5p and W 5d.", "The remaining notes are on the crystal's structure and ground state.", "The gap in r²SCAN+U may be too narrow, but a U on Mo or W can also open a gap in a crystal that is really a metal.", "The magnetic orders were compared without spin–orbit coupling, which is strong on W, and can change which is lowest.", "r²SCAN+U can choose the wrong magnetic order, or give one to a crystal that really has none."], "caution": "The crystal's structure or ground state is in some doubt; see the notes after the results.", "structure": {"cell": {"a": 8.157}, "sites": [["Ba", "4a", 0, 0, 0], ["Sr", "4b", 0.5, 0.5, 0.5], ["Nb", "4c", 0.25, 0.25, 0.25], ["W", "4d", 0.75, 0.75, 0.75], ["O", "24g", 0.0058, 0.25, 0.25]], "relaxed_in": "r²SCAN+U (U = 3 eV on W)", "starting_structure": "a calculated one from the Materials Project"}, "values": {"filled_shells": {"Ba 5p": {"electrons_per_atom": 5.9, "centre_eV": -13.07, "lower_mark_eV": -13.3, "upper_mark_eV": -11.4}, "Nb 4d": {"electrons_per_atom": 2.7, "centre_eV": -6.02, "lower_mark_eV": -7.4, "upper_mark_eV": -2.1}, "W 5d": {"electrons_per_atom": 3.9, "centre_eV": -3.76, "lower_mark_eV": -7.0, "upper_mark_eV": -0.5}, "O 2p": {"electrons_per_atom": 5.0, "centre_eV": -4.93, "lower_mark_eV": -7.0, "upper_mark_eV": -3.3}}, "shares_within_0.3_eV_of_the_valence_band_top_percent": {"W 5d": 58, "O 2p": 39, "Nb 4d": 1, "Ba 5d": 1, "Sr 4d": 1, "the rest": 1}, "shares_within_0.3_eV_of_the_conduction_band_bottom_percent": {"Nb 4d": 60, "W 5d": 24, "O 2p": 7, "Ba 5d": 3, "Sr 4d": 3, "the rest": 2}, "shares_of_the_highest_filled_state_percent": {"W 5d": 58, "O 2p": 41, "the rest": 1}, "shares_of_the_lowest_empty_state_percent": {"Nb 4d": 60, "W 5d": 27, "O 2p": 4, "Ba 5d": 4, "Sr 4d": 3, "the rest": 2}}, "ground_state": {"method": "r²SCAN+U", "program": "our DFT code", "energy_above_hull_meV_per_atom": 55, "magnetic_order": "antiferromagnetic"}, "notes_on_the_results": {"notes": ["The highest energy at which Ba 5p holds most of the states is −12.74 eV, and the next band begins 4.60 eV above that.", "The remaining notes are on the crystal's structure and ground state.", "The lowest calculated mixture of competing phases rests on the fitted energy of W, with which that metal's compounds are usually off by 0.1 eV for each of its atoms, and seldom by over 0.3. Alloys and other metal-rich compounds of W are left out in r²SCAN+U, and one of them might lower the mixture."]}, "run_times": {"this_property": ["Our DFT code, r²SCAN+U single point with density of states, 2 runs (20 atoms, 100 k-points, 700-point k-mesh for the density of states, spin-polarised): 1.8 to 2.0 min each on 16 vCPUs (AMD EPYC).", "Of these, the runs added for the analysis of the shells (methods run: r²SCAN+U) used 29 vCPU-minutes.", "Of these, the runs added for the analysis of the band edges (methods run: r²SCAN+U) used 32 vCPU-minutes.", "A calculation may also rest on runs that weren't added for it."]}}